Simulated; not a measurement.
{"formula": "Mn3Fe2Nb(PO4)6", "space_group": "P1", "property": "refractive index and optical absorption", "method": {"name": "r²SCAN+U by independent particles, moved to HSE06's gap, without excitons, local fields, phonons or spin–orbit coupling", "program": "dft", "known_error": "We have no test on magnets, and in our tests on 54 other crystals with direct gaps over 1.2 eV, it missed the refractive index measured below the gap by 3% on average."}, "notes": ["The onsets share the error of HSE06's gap. In our tests on 44 magnetic insulators of 3d metals, HSE06 missed the measured gap, mostly an edge of absorption, by 0.7 eV on average, and was usually too wide.", "The remaining notes are on the crystal's structure and ground state.", "In our tests on oxides, the gap in r²SCAN with a U missed measured ones by 0.5 eV on average, and was about as often too wide as too narrow.", "r²SCAN+U can choose the wrong magnetic order, or give one to a crystal that really has none.", "With a U, an order of the d orbitals can distort a crystal far more than it really does."], "caution": "Some of these results are doubtful; see the notes after them.", "structure": {"cell": {"a": 8.238, "b": 8.514, "c": 8.633, "alpha": 60.82, "beta": 62.09, "gamma": 89.42}, "sites": [["Mn", "1a", 0, 0, 0], ["Mn", "1a", 0.1359, 0.6974, 0.5899], ["Mn", "1a", 0.5053, 0.4986, 0.9981], ["Fe", "1a", 0.0858, 0.378, 0.2552], ["Fe", "1a", 0.5721, 0.851, 0.2904], ["Nb", "1a", 0.6398, 0.211, 0.5767], ["P", "1a", 0.2921, 0.3951, 0.504], ["P", "1a", 0.317, 0.8092, 0.788], ["P", "1a", 0.3285, 0.1098, 0.074], ["P", "1a", 0.8146, 0.8793, 0.8067], ["P", "1a", 0.8187, 0.6064, 0.501], ["P", "1a", 0.8256, 0.3082, 0.0838], ["O", "1a", 0.0029, 0.4599, 0.8916], ["O", "1a", 0.0135, 0.6678, 0.4638], ["O", "1a", 0.126, 0.247, 0.7119], ["O", "1a", 0.1401, 0.0397, 0.107], ["O", "1a", 0.1425, 0.855, 0.9058], ["O", "1a", 0.2742, 0.4175, 0.3264], ["O", "1a", 0.3131, 0.6186, 0.9536], ["O", "1a", 0.3152, 0.2786, 0.0975], ["O", "1a", 0.3303, 0.5883, 0.4761], ["O", "1a", 0.3325, 0.7979, 0.6092], ["O", "1a", 0.3804, 0.962, 0.2192], ["O", "1a", 0.4829, 0.3412, 0.48], ["O", "1a", 0.4908, 0.1789, 0.8432], ["O", "1a", 0.4994, 0.9677, 0.6732], ["O", "1a", 0.6303, 0.7305, 0.923], ["O", "1a", 0.6368, 0.351, 0.117], ["O", "1a", 0.6545, 0.5326, 0.7176], ["O", "1a", 0.7833, 0.7581, 0.338], ["O", "1a", 0.8072, 0.1153, 0.1086], ["O", "1a", 0.8084, 0.9013, 0.9765], ["O", "1a", 0.8153, 0.0748, 0.6454], ["O", "1a", 0.8344, 0.4402, 0.4615], ["O", "1a", 0.8384, 0.2758, 0.2761], ["O", "1a", 0.9925, 0.8439, 0.6769]], "relaxed_in": "r²SCAN+U (U = 1.7 eV on Mn and 2.5 eV on Fe)", "starting_structure": "a calculated one from the Materials Project"}, "values": {"refractive_index_at_long_wavelengths": 1.84, "electronic_permittivity": 3.39, "refractive_index_at_589_nm": 1.93, "refractive_index_at_589_nm_by_polarisation": {"nearly perpendicular to the ab plane": 1.81, "at 6° from b": 1.96, "along a": 2.02}, "birefringence_at_long_wavelengths": 0.133, "birefringence_at_589_nm": 0.207, "abbe_number": null, "onset_of_direct_absorption_at_1_per_μm_eV": 2.34, "onset_above_band_gap_eV": 0.65, "onset_of_direct_absorption_at_10_per_μm_eV": 4.54, "direct_absorption_at_589_nm_per_μm": 0.13, "efficiency_of_an_ideal_solar_cell_0.5_μm_thick_by_direct_absorption_percent": 11.0}, "ground_state": {"method": "r²SCAN+U", "program": "dft", "energy_above_hull_meV_per_atom": 65, "magnetic_order": "antiferromagnetic"}, "notes_on_the_results": {"notes": ["Every transition is moved up by 0.90 eV, which makes the least direct gap 1.69 eV, as in HSE06. That is also its band gap.", "The transition across r²SCAN+U's least direct gap is forbidden or nearly so: its Kane energy 2|p|²/m is under 0.01 eV. No transition at that point up to 3.0 eV higher has a mean Kane energy of 1 eV.", "Direct absorption that is under 1 per μm, but can still matter in a thick piece, begins at the least direct gap of 1.69 eV.", "Some polarisation reaches 1 per μm at 2.31 eV, and at 3.30 eV all of them do, a spread of 1.00 eV. The first polarisation lies along b and the last perpendicular to the ab plane, 90° apart.", "Up to 9 eV, the mean ε₂, smoothed by 0.1 eV, has peaks of 0.43 at 2.6 eV, 0.92 at 3.6 eV, 2.2 at 5.2 eV and 2.1 at 6.3 eV.", "Light of 589 nm lies above the direct gap, so the index there is the real part of a complex one, which we haven't tested and which can change fast with the wavelength. The mean index rises by 0.0652 from 656 to 486 nm, for an Abbe number of 14.3, which doesn't count, since the crystal absorbs at or near those wavelengths.", "Sunlight (AM1.5G) offers 22.7 mA/cm² above the band gap of 1.69 eV, of which a film 500 nm thick on a mirror, with no reflection at its front, absorbs 8.7. With only the radiative loss of a perfect absorber with that gap, a film's efficiency would be 11.0%. That is as uncertain as the absorption near the edge.", "The shift exceeds the gap that it corrects, so the strength of the absorption near the edge is uncertain. Where that absorption is strong, the index is uncertain too, even at long wavelengths. In a magnet one shift for all transitions is crude, and those within an ion's own shell, which colour many such crystals, are missing.", "The remaining notes are on the crystal's structure and ground state.", "The crystal's relaxation began in space group R3 with 36 atoms in the primitive cell, and didn't keep that symmetry."]}, "run_times": {"this_property": ["HSE06 single point with band energies (72 atoms, 6 k-points, bands at 6 k-points, spin-polarised): 2.7 min on 32 vCPUs (AMD EPYC).", "r²SCAN+U single point with independent-particle optics (72 atoms, 72 k-points, 36-point k-mesh for the optics, 523 bands, k·p interpolation between the k-points, spin-polarised): 7.7 min on 32 vCPUs (AMD EPYC).", "r²SCAN+U single point with independent-particle optics (72 atoms, 72 k-points, 1 k-point for the optics, 149 empty bands, spin-polarised): 67 min on 16 vCPUs (AMD EPYC).", "Together these used 23 vCPU-hours."]}}